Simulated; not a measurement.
{"formula": "KErP4O12", "space_group": "P2_1", "property": "Bader charges", "method": {"name": "r²SCAN, with Bader's analysis of the density", "program": "our DFT code", "known_error": "In our tests on ten compounds of lanthanides with 4f in the core, our DFT code's charge on the lanthanide was 0.03 to 0.08 e higher than VASP's, and no other element's differed by more."}, "notes": ["Sites are numbered by element in the order of the structure's list, and are given only where an element's atoms differ by 0.05 e or more.", "A Bader charge is not an oxidation state: in a salt it's usually smaller, and in an alloy it also counts how the atoms share the space.", "Our own script averages the atoms' charges, and gives any maximum of the density on a bond between two like atoms of a non-metal or metalloid to those atoms.", "The remaining notes are on the crystal's structure and ground state.", "Er is calculated as trivalent, with its 4f electrons held in the core, so their moment and levels are left out. Its PAW file is pslibrary's, regenerated with an added f projector that was set by agreement with VASP.", "The gap in r²SCAN is usually too narrow, but the 4f levels that are left out, above all Pr's and Tb's, can really lie inside a wide gap, and make the real one narrower still."], "caution": "The crystal's structure or ground state is in some doubt; see the notes after the results.", "structure": {"cell": {"a": 7.218, "b": 8.259, "c": 7.816, "beta": 91.58}, "sites": [["K", "2a", 0.2336, -0.0115, 0.2805], ["Er", "2a", 0.2623, 0.3031, 0.7569], ["P", "2a", 0.0627, 0.9281, 0.9062], ["P", "2a", 0.1135, 0.5551, 0.4019], ["P", "2a", 0.4024, 0.7189, 0.9047], ["P", "2a", 0.5036, 0.9549, 0.6197], ["O", "2a", 0.0216, 0.7103, 0.3542], ["O", "2a", 0.0341, 0.413, 0.28], ["O", "2a", 0.0776, 0.4008, 0.9606], ["O", "2a", 0.111, 0.4989, 0.5822], ["O", "2a", 0.1786, 0.0759, 0.9281], ["O", "2a", 0.1895, 0.7703, 0.8967], ["O", "2a", 0.3343, 0.0579, 0.6159], ["O", "2a", 0.3219, 0.5684, 0.3412], ["O", "2a", 0.4124, 0.5552, 0.8274], ["O", "2a", 0.4795, 0.7475, 0.0808], ["O", "2a", 0.4634, 0.3545, 0.5351], ["O", "2a", 0.4897, 0.344, 0.2139]], "relaxed_in": "r²SCAN", "starting_structure": "a measured one from the Crystallography Open Database"}, "values": {"mean_charges_e": {"K": 0.89, "Er": 2.39, "P": 3.88, "O": -1.57}, "charges_of_unlike_sites_e": {"O1": -1.55, "O2": -1.6, "O3": -1.55, "O4": -1.54, "O5": -1.55, "O6": -1.61, "O7": -1.55, "O8": -1.61, "O9": -1.55, "O10": -1.54, "O11": -1.55, "O12": -1.62}, "mean_basin_volumes_Å3": {"K": 19.6, "Er": 12.3, "P": 2.9, "O": 15.7}}, "ground_state": {"method": "r²SCAN", "program": "our DFT code", "energy_above_hull_meV_per_atom": 5, "magnetic_order_without_4f_moments": "none"}, "notes_on_the_results": {"notes": ["The remaining notes are on the crystal's structure and ground state.", "Its volume ends 5% smaller than in the measured structure from which it began, which is beyond the usual error.", "The crystal lies 5 meV per atom above another structure of this formula, a measured one (COD 1529787) in space group P2_1/c."]}, "run_times": {"this_property": ["Our DFT code, r²SCAN single point with Bader charges (36 atoms, 90 k-points): 44 s on 16 vCPUs (AMD EPYC)."]}}